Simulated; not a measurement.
{"formula": "Pb2ZrTiO6", "space_group": "R3", "property": "effective masses", "method": {"name": "r²SCAN without spin–orbit coupling or phonons, as the bare bands' conductivity masses, averaged over each edge's carriers at 300 K", "program": "The DFT code and BoltzTraP2 26.3.1"}, "notes": ["A carrier's mass is the harmonic mean over directions.", "The distance to the next band is the least at one k-point, among the states within 0.1 eV of the edge.", "Spin–orbit coupling on its heavy atoms can change the masses markedly.", "The remaining notes are on the crystal's structure and ground state.", "In a wide-gap oxide of Ti, V, Nb, Ta, Mo or W, the gap in r²SCAN is typically 0 to 15% below the measured edge of absorption, by our tests.", "With spin–orbit coupling a gap in r²SCAN is usually too narrow, so it needn't be nearer the real one than the gap without."], "caution": "Some of these results are doubtful; see the notes after them.", "values": {"electron_mass_mₑ": 4.1, "electron_masses_by_direction_mₑ": {"in the ab plane": 4.7, "along c": 3.2}, "electron_density_of_states_mass_mₑ": 7.1, "effective_density_of_conduction_states_at_300_K_per_cm3": 4.8e+20, "conduction_bottom_at": "Γ", "distance_to_the_next_conduction_band_eV": 0.0, "hole_mass_mₑ": 0.98, "hole_masses_by_direction_mₑ": {"in the ab plane": 0.94, "along c": 1.1}, "hole_density_of_states_mass_mₑ": 1.9, "effective_density_of_valence_states_at_300_K_per_cm3": 6.7e+19, "valence_top_at": "Γ", "distance_to_the_next_valence_band_eV": 0.0}, "structure": {"cell": {"a": 11.489, "c": 14.283}, "sites": [["Pb", "3a", 0, 0, 0], ["Pb", "3a", 0, 0, 0.4888], ["Pb", "9b", 0.0087, 0.5078, 0.9918], ["Pb", "9b", 0.1698, 0.3414, 0.8315], ["Zr", "3a", 0, 0, 0.7219], ["Zr", "9b", 0.1678, 0.3362, 0.5589], ["Ti", "3a", 0, 0, 0.2319], ["Ti", "9b", 0.0055, 0.5021, 0.7296], ["O", "9b", 0.0007, 0.7411, 0.4532], ["O", "9b", 0.0092, 0.2655, 0.9656], ["O", "9b", 0.0145, 0.7642, 0.9597], ["O", "9b", 0.0551, 0.8973, 0.6224], ["O", "9b", 0.0784, 0.1643, 0.1261], ["O", "9b", 0.0984, 0.4255, 0.1273], ["O", "9b", 0.164, 0.0874, 0.2912], ["O", "9b", 0.1784, 0.0735, 0.7905]], "relaxed_in": "r²SCAN", "starting_structure": "a calculated one from the Open Quantum Materials Database"}, "ground_state": {"method": "r²SCAN", "program": "dft", "energy_above_hull_meV_per_atom": 32, "magnetic_order": "none"}, "notes_on_the_results": {"notes": ["Two bands meet at the conduction bottom.", "Two bands meet at the valence top.", "The remaining notes are on the crystal's structure and ground state.", "Another structure of this formula, one from the Materials Project in space group P4mm, lies 10 meV per atom below the crystal.", "The ground state's band edges weren't searched for again with spin–orbit coupling, so its gap with that may be too wide."], "on_the_method": {"known_error": "We have no test on bands as narrow as its electrons', whose masses depend strongly on the functional, and whose real carriers often hop as small polarons."}}, "run_times": {"this_property": ["r²SCAN single point with band energies, 6 runs (40 atoms, 3×3×3 k-mesh): from 22 s (bands at 20 k-points) to 2.5 min (bands at 320 k-points) on 16 vCPUs (AMD EPYC), summing to 10 min.", "BoltzTraP2, band interpolation and Boltzmann transport (40 atoms, 13 bands, 672 irreducible k-points): 13 s on 4 vCPUs (Intel Xeon).", "Together these used 2.7 vCPU-hours."]}}